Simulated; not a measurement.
{"formula": "ScZr2", "space_group": "C2/m", "property": "Bader charges", "method": {"name": "r²SCAN, with Bader's analysis of the density", "program": "our DFT code", "known_error": "In our tests on over 100 crystals, our DFT code's and VASP's mean charges of an element differed by 0.01 e in the median, and by about 0.3 e at most, in perchlorates, where our DFT code's match a calculation with all the electrons."}, "notes": ["Sites are numbered by element in the order of the structure's list, and are given only where an element's atoms differ by 0.05 e or more.", "A Bader charge is not an oxidation state: in a salt it's usually smaller, and in an alloy it also counts how the atoms share the space.", "Our own script averages the atoms' charges, and gives any maximum of the density on a bond between two like atoms of a non-metal or metalloid to those atoms.", "Electrons between the atoms, as in an electride, count as an atom's unless the density has a maximum there."], "caution": "The crystal's structure or ground state is in some doubt; see the notes after the results.", "values": {"mean_charges_e": {"Sc": 1.03, "Zr": -0.51}, "charges_of_unlike_sites_e": {"Zr1": -0.41, "Zr2": -0.62}, "mean_basin_volumes_Å3": {"Sc": 15.3, "Zr": 27.9}}, "structure": {"cell": {"a": 11.665, "b": 3.247, "c": 7.716, "beta": 102.99}, "sites": [["Sc", "4i", 0.1355, 0, 0.0211], ["Zr", "4i", 0.1912, 0, 0.6365], ["Zr", "4i", 0.4676, 0, 0.6916]], "relaxed_in": "r²SCAN", "starting_structure": "a calculated one from the Alexandria database"}, "ground_state": {"method": "r²SCAN", "program": "our DFT code", "energy_above_hull_meV_per_atom": 17, "magnetic_order": "none"}, "notes_on_the_results": {"notes": ["The remaining notes are on the crystal's structure and ground state.", "Another structure of this formula, one from OQMD in space group Cmcm, lies 9 meV per atom below the crystal."]}, "run_times": {"this_property": ["Our DFT code, r²SCAN single point with Bader charges (6 atoms, 750 k-points): 12 s on 16 vCPUs (Intel Xeon)."]}}